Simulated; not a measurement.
{"formula": "LaMg2AgAu4", "space_group": "R-3m", "property": "electric field gradients and quadrupole couplings", "method": {"name": "r²SCAN", "program": "dft", "known_error": "These runs use's own PAW data, which differ from the ground state's."}, "notes": ["The gradients are for atoms at rest. Vzz is the tensor's principal value of largest size. A coupling is the size of eQVzz/h, for the isotope's tabulated quadrupole moment Q (Stone, IAEA, INDC(NDS)-0833, 2021). A site's number counts its element's sites in the structure's order.", "Spin–orbit coupling is left out, which can move the gradients at and beside Au. In our tests it moved some heavy elements' by next to nothing, and Bi's in Bi₂Se₃ by over half."], "caution": "Some of these results are doubtful; see the notes after them.", "values": {"sites": {"La": {"Vzz_1e21_V_per_m2": -3.91, "asymmetry": 0.0, "isotope": "139La", "quadrupole_coupling_size_MHz": 19.5, "highest_NQR_line_MHz": 4.17}, "Mg": {"Vzz_1e21_V_per_m2": 1.86, "asymmetry": 0.0, "isotope": "25Mg", "quadrupole_coupling_size_MHz": 8.93, "highest_NQR_line_MHz": 2.68}, "Ag": {"Vzz_1e21_V_per_m2": 0.3, "asymmetry": 0.0}, "Au1": {"Vzz_1e21_V_per_m2": 11.7, "asymmetry": 0.0, "Vzz_axis": "along c (towards a neighbouring Mg)", "isotope": "197Au", "quadrupole_coupling_size_MHz": 155, "highest_NQR_line_MHz": 77.6}, "Au2": {"Vzz_1e21_V_per_m2": -4.62, "asymmetry": 0.0, "Vzz_axis": "along c (towards a neighbouring Ag)", "isotope": "197Au", "quadrupole_coupling_size_MHz": 61.2, "highest_NQR_line_MHz": 30.6}}}, "structure": {"cell": {"a": 4.602, "c": 27.262}, "sites": [["La", "3a", 0, 0, 0], ["Mg", "6c", 0, 0, 0.231], ["Ag", "3b", 0, 0, 0.5], ["Au", "6c", 0, 0, 0.1223], ["Au", "6c", 0, 0, 0.3977]], "relaxed_in": "r²SCAN", "starting_structure": "a calculated one from the Alexandria database"}, "ground_state": {"method": "r²SCAN", "program": "dft", "energy_above_hull_meV_per_atom": 93, "magnetic_order": "none"}, "notes_on_the_results": {"notes": ["At Au2, a coarser mesh of k-points changes the gradient by 5%.", "By Löwdin's projections in the DFT code, Au1's d orbitals hold 9.81 electrons, and dxy + dx²−y² − (dxz + dyz)/2 − dz² is +0.01, with z along the axis of Vzz; Au2's d orbitals hold 9.71 electrons, and dxy + dx²−y² − (dxz + dyz)/2 − dz² is 0.00, with z along the axis of Vzz. These counts move charge from anions to cations, so they compare only between sites with like neighbours, and to about 0.03 electron. A positive imbalance makes Vzz more positive, but uneven p orbitals, which aren't counted, often outweigh it.", "The gradient at Au1 and Au2 is less sure than the known error says. Those of linear gold(I) were 11 to 38% too small, and those of square-planar gold(III) up to 1.9 mm/s off, most of all where the measured one is near zero.", "At La, Mg and Ag, a coarser mesh of k-points may change the gradient by up to a quarter, or by 0.04 × 10²¹ V/m² where it is small."]}, "run_times": {"this_property": ["r²SCAN single point with electric field gradients (8 atoms, 2,700 k-points): 53 s on 4 vCPUs (Intel Xeon).", "r²SCAN single point with electric field gradients on a coarser k-mesh as a check (8 atoms, 1,323 k-points): 66 s on 4 vCPUs (Intel Xeon).", "r²SCAN single point (8 atoms, 578 k-points): 28 s on 4 vCPUs (AMD EPYC).", "Together these used 9.8 vCPU-minutes."]}}